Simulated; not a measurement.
{"formula": "Al8SbAs7", "space_group": "F-43m", "property": "a dopant's or impurity's charge states, levels and formation energy", "of": {"defect": "Ru on Al's site", "site": ["Al", "16e", 0.13, 0.13, 0.13]}, "series": ["Guests on Al's site in Al8SbAs7 (F-43m)", "Ru on Al's site in different crystals"], "results": {"r²SCAN": {"method": {"name": "r²SCAN supercell at one k-point, searched from several starting structures in PBEsol, corrected for its size, and set against HSE06's band edges, with the energies of the states that are stable or nearly so from a larger supercell of 128 atoms at four k-points", "program": "VASP 6.6.1 for the supercells and the alignment of the band edges, and our DFT code for the host's permittivities, gap in HSE06 and competing phases, with our own scripts for the search, the relaxations and the size correction", "known_error": "As it's run here, against 33 measured levels of 4d and 5d metals on a site (21 in Si or Ge), this method was 0.18 eV off on average, or 14% of the gap (35% at worst), and mostly too high, where guessing mid-gap is 26% off. Any that it didn't find in the gap (5) count as at its edge. That passed our mark. The tests of the method as it's run here weren't blind: the calculation, and our rules for which values count, were refined after results on those cases had been seen, though nothing was fitted to them. Formation energies were checked only for 8 interstitial 3d metals in Si, and were 0.43 eV (16%) from measured ones on average, and mostly too low.", "formation_energies": "They are VASP's, all raised by 0.02 eV, which is our DFT code's difference from it on single points at a charge of +1, each with its own elements. That is because VASP's PAW files here are lighter."}, "values": {"host_band_gap_in_HSE06_eV": 1.65, "stable_charges": [1, 0, -1], "transition_levels": [{"charges": "+1/0", "above_valence_band_eV": 0.9, "below_conduction_band_eV": 0.76}, {"charges": "0/-1", "above_valence_band_eV": 1.43, "below_conduction_band_eV": 0.23}], "formation_energy_with_fermi_level_at_valence_band_top_eV": {"+2": 2.89, "+1": 2.46, "0": 3.35, "-1": 4.78, "-2": 6.91}, "formation_energy_with_fermi_level_in_mid_gap_eV": 3.29, "growth_for_these_energies": {"favours_the_defect": "most", "chemical_potentials_from_elements_at_0_K_eV": {"Ru": -1.22, "Al": -0.54}, "in_equilibrium_with": ["the phases into which the crystal would decompose, in its place", "elemental Sb", "solid AlSb from the Materials Project", "solid RuAl₂ from the Materials Project"]}, "unpaired_electrons": {"+1": 0, "0": 1, "-1": null}, "capture_of_a_carrier": {"check_of_the_relaxation_energy": {"method": "r²SCAN in VASP, on its own structures, corrected for each cell's size", "in_the_first_supercell_at_one_k_point_eV": 0.17, "in_128_atoms_with_four_k_points_eV": 0.22}, "charge_before": 0, "captures": "hole", "zero_phonon_line_eV": 0.9, "relaxation_energy_eV": 0.17, "mean_phonon_energy_meV": 30, "huang_rhys_factor": 5.6, "classical_barrier_to_nonradiative_capture_eV": 0.8, "emission_peak_if_radiative_eV": 0.73, "emission_width_at_300_K_eV": 0.23}}, "bader_charges": {"method": "Bader's partition of r²SCAN's density in our DFT code, on VASP's structures and spins, in units of e. They are usually much smaller than formal charges.", "by_the_cell's_charge": {"+1": {"guest": 0.04, "atom_that_it_replaces": 2.07, "nearest_neighbours": [{"element": "Sb", "count": 1, "mean_charge": -1.2, "in_the_perfect_crystal": -1.97}, {"element": "As", "count": 3, "mean_charge": -1.46, "in_the_perfect_crystal": -2.09}]}, "0": {"guest": 0.03, "atom_that_it_replaces": 2.07, "nearest_neighbours": [{"element": "Sb", "count": 1, "mean_charge": -1.28, "in_the_perfect_crystal": -1.97}, {"element": "As", "count": 3, "mean_charge": -1.6, "in_the_perfect_crystal": -2.09}]}, "−1": {"guest": 0.0, "atom_that_it_replaces": 2.07, "nearest_neighbours": [{"element": "Sb", "count": 1, "mean_charge": -1.35, "in_the_perfect_crystal": -1.97}, {"element": "As", "count": 3, "mean_charge": -1.73, "in_the_perfect_crystal": -2.09}]}}}, "second_code": {"method": "Our DFT code repeated the stable states in r²SCAN as single points on VASP's structures and spins, with its own PAW files and its own energies of the elements. It then searched each for a lower electronic state, with the spin free and the atoms held. The structures, the band edges, any change in a larger supercell and any hydrogen-like estimate are taken from the first calculation, so those aren't checked.", "levels_above_valence_band": {"(+1/0)": {"VASP_eV": 0.9, "dft_eV": 0.89, "difference_as_percent_of_the_gap": -0.4}, "(0/−1)": {"VASP_eV": 1.43, "dft_eV": 1.42, "difference_as_percent_of_the_gap": -0.1}}, "formation_energy_from_the_elements_in_mid_gap": {"VASP_eV": 2.59, "dft_eV": 2.61, "difference_as_percent": 0.8}, "search_by_charge": {"+1": "It found no state more than 0.05 eV lower.", "0": "It found no state more than 0.05 eV lower.", "−1": "It found no state more than 0.05 eV lower."}}, "g0w0": {"method": "Our DFT code ran G₀W₀ from r²SCAN, without spin–orbit coupling, on the host's own cell, with a k-mesh of 2×2×2, and on the defect's closed shells, with the supercell's 64 sites and one k-point. A closed shell's quasiparticle gives the level with the atoms held, and our own code corrects that for the cell's size, taking its charge as a point. VASP's energy of the relaxation that follows is added where an electron leaves, and subtracted where one arrives. A level that takes several electrons at once is the mean of its steps. These levels weren't converged in the cell's size or checked against measurements, and a d or f level can depend strongly on the functional from which G₀W₀ starts.", "host's_gap_eV": 1.96, "levels": {"(+1/0)": {"r²SCAN's_level_as_percent_of_HSE06's_gap": 54, "G₀W₀'s_level_above_its_valence_band_eV": 1.04, "as_percent_of_its_gap": 53, "steps": [{"from_charge": 1, "to_charge": 0, "G₀W₀'s_level_with_the_atoms_held_eV": 1.11, "r²SCAN's_relaxation_energy_eV": 0.19, "change_in_a_larger_supercell_eV": 0.11}]}}}}, "HSE06": {"method": {"name": "HSE06 supercell at one k-point, with the atoms relaxed from where r²SCAN left them after a search in PBEsol, and corrected for its size, with r²SCAN's changes of energy in a larger supercell of 128 atoms at four k-points", "program": "Our DFT code, after the semilocal runs in VASP 6.6.1, with our own scripts for the search, the relaxations and the size correction", "known_error": "As it's run here, against 33 measured levels of 4d and 5d metals on a site (21 in Si or Ge), this method was 0.12 eV off on average, or 10% of the gap (32% at worst), and mostly too high, where guessing mid-gap is 26% off. Any that it didn't find in the gap (6) count as at its edge. That passed our mark. The tests of the method as it's run here weren't blind: the calculation, and our rules for which values count, were refined after results on those cases had been seen, though nothing was fitted to them."}, "values": {"host_band_gap_eV": 1.66, "stable_charges": [1, 0, -1], "transition_levels": [{"charges": "+1/0", "above_valence_band_eV": 0.75, "below_conduction_band_eV": 0.92}, {"charges": "0/-1", "above_valence_band_eV": 1.28, "below_conduction_band_eV": 0.39}], "capture_of_a_carrier": {"charge_before": 1, "captures": "electron", "zero_phonon_line_eV": 0.92, "relaxation_energy_eV": 0.2, "mean_phonon_energy_meV": 29, "huang_rhys_factor": 6.9, "classical_barrier_to_nonradiative_capture_eV": 0.64, "emission_peak_if_radiative_eV": 0.72, "emission_width_at_300_K_eV": 0.25}}}, "DD-RSH-CAM": {"method": {"name": "DD-RSH-CAM supercell at one k-point, with the atoms relaxed from where r²SCAN left them after a search in PBEsol, and corrected for its size, with r²SCAN's changes of energy in a larger supercell of 128 atoms at four k-points", "program": "Our DFT code, after the semilocal runs in VASP 6.6.1, with our own scripts for the search, the relaxations and the size correction", "known_error": "As it's run here, against 31 measured levels of 4d and 5d metals on a site (21 in Si or Ge), this method was 0.17 eV off on average, or 13% of the gap (32% at worst), and mostly too high, where guessing mid-gap is 25% off. Any that it didn't find in the gap (6) count as at its edge. That passed our mark. It gave no value for 2 more. The tests of the method as it's run here weren't blind: the calculation, and our rules for which values count, were refined after results on those cases had been seen, though nothing was fitted to them."}, "values": {"host_band_gap_eV": 1.78, "stable_charges": [1, 0, -1], "transition_levels": [{"charges": "+1/0", "above_valence_band_eV": 0.74, "below_conduction_band_eV": 1.04}, {"charges": "0/-1", "above_valence_band_eV": 1.24, "below_conduction_band_eV": 0.54}], "capture_of_a_carrier": {"charge_before": 1, "captures": "electron", "zero_phonon_line_eV": 1.04, "relaxation_energy_eV": 0.22, "mean_phonon_energy_meV": 29, "huang_rhys_factor": 7.7, "classical_barrier_to_nonradiative_capture_eV": 0.77, "emission_peak_if_radiative_eV": 0.82, "emission_width_at_300_K_eV": 0.26}}}}, "formation_energy_from_the_elements_in_mid_gap": {"about": "The guest comes from its element at 0 K, and any atom that it replaces returns to its own, so no compound limits their chemical potentials. The Fermi level is in the middle of HSE06's gap, and each method has its own lowest charge there. The elements have r²SCAN's structures and magnetic orders in each method, but for weak moments and moves worth under 0.05 eV, and any change that r²SCAN found in a larger supercell is added in each. Unless it's noted otherwise, the r²SCAN and rev-vdW-DF2 values are VASP's, shifted by our DFT code's difference from it on single points in r²SCAN. The HSE06 value comes from the same code and supercells as its levels, with no dispersion forces. The rev-vdW-DF2 value comes from single points in VASP on r²SCAN's structures and spins, at each charge within 0.5 eV of the lowest in r²SCAN. HSE06's and rev-vdW-DF2's formation energies haven't been checked against measurements. The charge in mid-gap is +1 in r²SCAN, 0 in HSE06, +1 in rev-vdW-DF2. HSE06's value rests on elemental Ru, and a hybrid is poorly suited to a metal with partly filled d bands.", "r²SCAN": {"program": "VASP, shifted towards our DFT code", "charge": 1, "energy_eV": 2.61}, "HSE06": {"program": "our DFT code", "charge": 0, "energy_eV": 2.42, "by_charge_with_fermi_level_at_valence_band_top_eV": {"+1": 1.68, "0": 2.42, "−1": 3.7}}, "rev-vdW-DF2": {"program": "VASP, shifted towards our DFT code", "charge": 1, "energy_eV": 2.63}, "agreement": {"on_the_sign": "they agree", "spread_eV": 0.21, "spread_as_percent_of_the_mean_size": 8}}, "explaining_quantities": {"about": "These are for the first supercell, and the charges that came out stable, except those whose energy is only an estimate. Each functional relaxes from the last one's structure, and stops once it's predicted to gain under 8 meV more (16 in r²SCAN, after its first step), so distances may be a few hundredths of an Å off its own minimum, or still the last one's. One k-point can split bonds that should be equal, by as much as 6% for a soft centre in a narrow gap, and so a splitting of that size doesn't show a real distortion. A guest's move off its site may be false too. Orbitals are Kohn–Sham ones at the supercell's one k-point, which misses the band edges, and count from that functional's own valence-band top with no correction for the cell's charge, so they aren't transition levels. The nearest atoms needn't all be bonded.", "host_band_edges_on_r²SCAN's_structure_with_the_mean_potentials_aligned": {"r²SCAN": {"valence_band_top_eV": 0.0, "conduction_band_bottom_eV": 1.37}, "HSE06": {"valence_band_top_eV": -0.25, "conduction_band_bottom_eV": 1.4}}, "host_static_permittivity_in_r²SCAN_principal_values": [10.5, 10.5, 10.5], "r²SCAN": {"moments_and_shares": "within VASP's atomic spheres", "nearest_atoms_of_the_replaced_atom_Å": {"As": [2.46, 2.46, 2.46], "Sb": [2.59]}, "by_charge": {"+1": {"nearest_atoms_Å": {"As": [2.4, 2.4, 2.4], "Sb": [2.53]}, "guest_off_its_site_Å": 0.05, "largest_move_of_a_host_atom_Å": 0.09, "the_cell's_moment_μB": 0, "highest_filled_orbital": {"eV": -0.17, "percent_on_the_guest": 38}, "lowest_empty_orbital": {"eV": 0.82, "percent_on_the_guest": 62}}, "0": {"nearest_atoms_Å": {"As": [2.4, 2.4, 2.44], "Sb": [2.54]}, "guest_off_its_site_Å": 0.1, "largest_move_of_a_host_atom_Å": 0.14, "the_cell's_moment_μB": 1, "moment_on_the_guest_μB": 0.59, "highest_filled_orbital": {"eV": 0.54, "percent_on_the_guest": 59}, "lowest_empty_orbital": {"eV": 1.24, "percent_on_the_guest": 60}}, "-1": {"is_settled": false, "nearest_atoms_Å": {"As": [2.43, 2.43, 2.44], "Sb": [2.55]}, "guest_off_its_site_Å": 0.12, "largest_move_of_a_host_atom_Å": 0.16, "the_cell's_moment_μB": 2, "moment_on_the_guest_μB": 1.21, "highest_filled_orbital": {"eV": 1.03, "percent_on_the_guest": 57}, "lowest_empty_orbital": {"eV": 1.59, "percent_on_the_guest": 49}}}}, "HSE06": {"moments_and_shares": "Hirshfeld's and Voronoi's, in our DFT code", "nearest_atoms_of_the_replaced_atom_Å": {"As": [2.46, 2.46, 2.46], "Sb": [2.58]}, "by_charge": {"+1": {"nearest_atoms_Å": {"As": [2.38, 2.38, 2.38], "Sb": [2.52]}, "guest_off_its_site_Å": 0.06, "largest_move_of_a_host_atom_Å": 0.11, "the_cell's_moment_μB": 0, "highest_filled_orbital": {"eV": -0.27, "percent_on_the_guest": 6}, "lowest_empty_orbital": {"eV": 1.22, "percent_on_the_guest": 37}}, "0": {"nearest_atoms_Å": {"As": [2.39, 2.39, 2.43], "Sb": [2.53]}, "guest_off_its_site_Å": 0.11, "largest_move_of_a_host_atom_Å": 0.16, "the_cell's_moment_μB": 1, "moment_on_the_guest_μB": 0.64, "highest_filled_orbital": {"eV": 0.36, "percent_on_the_guest": 30}, "lowest_empty_orbital": {"eV": 1.63, "percent_on_the_guest": 37}}, "-1": {"nearest_atoms_Å": {"As": [2.43, 2.43, 2.45], "Sb": [2.53]}, "guest_off_its_site_Å": 0.15, "largest_move_of_a_host_atom_Å": 0.2, "the_cell's_moment_μB": 2, "moment_on_the_guest_μB": 1.3, "highest_filled_orbital": {"eV": 0.85, "percent_on_the_guest": 30}, "lowest_empty_orbital": {"eV": 1.94, "percent_on_the_guest": 22}}}}, "DD-RSH-CAM": {"moments_and_shares": "Hirshfeld's and Voronoi's, in our DFT code", "nearest_atoms_of_the_replaced_atom_Å": {"As": [2.46, 2.46, 2.46], "Sb": [2.58]}, "by_charge": {"+1": {"nearest_atoms_Å": {"As": [2.37, 2.37, 2.38], "Sb": [2.51]}, "guest_off_its_site_Å": 0.05, "largest_move_of_a_host_atom_Å": 0.12, "the_cell's_moment_μB": 0, "highest_filled_orbital": {"eV": -0.29, "percent_on_the_guest": 3}, "lowest_empty_orbital": {"eV": 1.42, "percent_on_the_guest": 36}}, "0": {"nearest_atoms_Å": {"As": [2.39, 2.39, 2.44], "Sb": [2.52]}, "guest_off_its_site_Å": 0.11, "largest_move_of_a_host_atom_Å": 0.15, "the_cell's_moment_μB": 1, "moment_on_the_guest_μB": 0.79, "highest_filled_orbital": {"eV": 0.21, "percent_on_the_guest": 25}, "lowest_empty_orbital": {"eV": 1.76, "percent_on_the_guest": 35}}, "-1": {"nearest_atoms_Å": {"As": [2.44, 2.44, 2.47], "Sb": [2.53]}, "guest_off_its_site_Å": 0.14, "largest_move_of_a_host_atom_Å": 0.18, "the_cell's_moment_μB": 2, "moment_on_the_guest_μB": 1.51, "highest_filled_orbital": {"eV": 0.7, "percent_on_the_guest": 24}, "lowest_empty_orbital": {"eV": 2.04, "percent_on_the_guest": 22}}}}}, "structure": {"host": {"relaxed_in": "r²SCAN", "relaxed_by": "our DFT code", "cell": {"a": 11.485}, "sites": [["Al", "16e", 0.13, 0.13, 0.13], ["Al", "16e", 0.6246, 0.6246, 0.6246], ["Sb", "4a", 0, 0, 0], ["As", "4b", 0.5, 0.5, 0.5], ["As", "24g", 0.5005, 0.25, 0.25]], "starting_structure": "an ordered model of a disordered alloy, made by putting other elements into a structure from the Materials Project or the Crystallography Open Database and relaxing it with the learned potential PET-OMat"}, "defect_in_r²SCAN": {"supercell_vectors_Å": [[0.0, 11.485, 0.0], [-11.485, 0.0, 0.0], [0.0, 0.0, 11.485]], "the_16_nearest_atoms_from_the_guest_by_charge_Å": {"+1": [["As", 1.36, -1.47, 1.31], ["As", -1.47, 1.36, 1.31], ["As", 1.33, 1.33, -1.49], ["Sb", -1.44, -1.44, -1.5], ["Al", 0.04, 2.76, 2.71], ["Al", 2.77, 0.04, 2.71], ["Al", 2.75, 2.75, -0.03], ["Al", -2.95, -0.09, 2.78], ["Al", -0.09, -2.95, 2.78], ["Al", 2.82, -2.94, -0.14], ["Al", -2.94, 2.82, -0.14], ["Al", 2.81, -0.1, -2.98], ["Al", -0.1, 2.81, -2.98], ["Al", -2.99, -2.99, -0.03], ["Al", -2.99, 0.04, -3.04], ["Al", 0.04, -2.99, -3.05]], "0": [["As", 1.22, -1.55, 1.37], ["As", -1.55, 1.22, 1.36], ["As", 1.31, 1.32, -1.57], ["Sb", -1.48, -1.48, -1.43], ["Al", 2.68, 2.68, -0.05], ["Al", -0.06, 2.66, 2.73], ["Al", 2.66, -0.06, 2.73], ["Al", 2.72, -2.98, -0.09], ["Al", -2.98, 2.72, -0.09], ["Al", 2.76, -0.13, -2.97], ["Al", -0.13, 2.76, -2.97], ["Al", -0.16, -3.02, 2.82], ["Al", -3.02, -0.15, 2.82], ["Al", -3.03, -0.05, -2.99], ["Al", -0.05, -3.03, -2.99], ["Al", -3.04, -3.04, -0.01]], "-1, not settled": [["As", 1.3, -1.61, 1.27], ["As", -1.61, 1.31, 1.27], ["As", 1.3, 1.3, -1.61], ["Sb", -1.46, -1.46, -1.49], ["Al", -0.09, 2.68, 2.64], ["Al", 2.68, -0.09, 2.64], ["Al", 2.68, 2.68, -0.13], ["Al", -0.1, -3.0, 2.73], ["Al", -3.0, -0.1, 2.73], ["Al", -0.1, 2.75, -3.01], ["Al", 2.75, -0.1, -3.01], ["Al", 2.77, -3.0, -0.14], ["Al", -3.0, 2.77, -0.14], ["Al", -3.01, -3.01, -0.09], ["Al", -0.04, -3.01, -3.04], ["Al", -3.01, -0.04, -3.04]]}}}, "notes": {"on all the methods": ["Charges from +3 to −3 were calculated, in a supercell of 64 atoms whose images lie 11.5 Å apart. There, at one mean-value k-point, away from Γ, VASP relaxed 82 defect structures with PBEsol, and then, with r²SCAN, the best at each charge that the defect held. A relaxation stops, often at its first step in the second functional, once it is predicted to gain under 4 meV more in the first or 8 meV in the second (16 after its first step), and that gain is counted. One that runs out of steps may have up to 50 meV left. The size correction (after Kumagai and Oba) uses a static permittivity of 10.5. Of the structures in PBEsol, 20 began from random distortions on the reported site, at charges of +2, +1, 0, −1 and −2. Where PBEsol left other forms near the best there, the lowest few were relaxed in r²SCAN too. Last, two in PBEsol began from the best structure of a nearby charge. That stage found no clearly lower state that is counted. Each of two sites of Al had its own search through the charges. The numbers here are for the site Al1, on which the defect costs least in r²SCAN, to within 0.05 eV, at a charge of 0.", "The levels on the other site are only for information, and are from r²SCAN's energies in the first supercell, counted from HSE06's valence-band top. On Al2 it costs 0.46 eV more in mid-gap, and has (+1/0) at 0.67 eV; (0/−1) at 1.35 eV.", "Only the nearest neighbours are listed, so longer bonds may be left out.", "An element's sites are numbered in the order in which the structure lists them.", "Every value leaves out spin–orbit coupling, which in r²SCAN narrows the host's gap by 0.13 eV (9%).", "The host was relaxed with its symmetry kept. On a coarser k-mesh that both codes took, VASP's gap with the supercell's PAW files differs from our DFT code's in HSE06 by +0.020 eV (+1.2%), and in DD-RSH-CAM by +0.085 eV (+4.8%). The conduction-band bottom is set by our DFT code's gap, so depths below it from VASP's cells would change by as much against VASP's own.", "DD-RSH-CAM's share of exact exchange comes from the electronic permittivity in r²SCAN, and wasn't made self-consistent. Fitted to the screening in the random-phase approximation on r²SCAN's bands, its inverse range is 1.18 Å⁻¹.", "The search can still miss a lower structure. In 91 settled defects of a random sample, twelve further random starting structures at each charge that they held lowered the least energy at some Fermi level by over 0.1 eV in 11, in r²SCAN's first supercell. The median of those falls was 0.4 eV (17% of the gap), and the largest 1.9 eV. Counting unstable charges too, 27 of 424 states fell by over 0.1 eV. This record's values include no such further random structures.", "To scale any error here, 0.1 eV is 6% of this crystal's gap in HSE06. The tests and other runs of ours that the methods' notes cite mostly used earlier builds of the programs."], "on r²SCAN": ["Aligned by the mean electrostatic potential, HSE06's valence-band top lies 0.25 eV below r²SCAN's, and its conduction-band bottom 0.03 eV above r²SCAN's, whose gap is 1.37 eV with the supercell's settings. Unless it is said below, a deep level stays put while those edges move, so its depth changes by that edge's shift.", "With r²SCAN, VASP also relaxed the states that are stable or nearly so in a larger supercell, of 128 atoms whose images lie 16.2 Å apart, and corrected them likewise. That changed their energies by +0.06 eV at +1, +0.17 eV at 0 and +0.10 eV at −1. In that cell they and the perfect crystal were last relaxed with four k-points in place of one, which by itself changed their energies by up to 0.05 eV. The results include those changes, while the structures and the relaxation that follows a capture are the first cell's. Any other charge takes the change of the nearest one that was repeated. Counting from the valence-band top, the first cell alone gave (+1/0) at 0.79 eV; (0/−1) at 1.49 eV. A still larger cell might move (+1/0) and the formation energy by up to as much again, either way.", "At a charge of −1, with two unpaired electrons and 82% of the atoms' spin on one Ru, it has 3 As at 2.43 Å and 1 Sb at 2.55 Å, where Al had 3 As at 2.46 Å and 1 Sb at 2.59 Å. At a charge of 0, with one unpaired electron and 79% of the atoms' spin on one Ru, it has 3 As at 2.40 to 2.44 Å and 1 Sb at 2.54 Å, where Al had 3 As at 2.46 Å and 1 Sb at 2.59 Å. At a charge of +1, it has 3 As at 2.40 Å and 1 Sb at 2.53 Å, where Al had 3 As at 2.46 Å and 1 Sb at 2.59 Å.", "These energies put the crystal 20 meV per atom above its competing phases of other formulas, which is within the functional's error, so it is taken as level with them, which narrows the chemical potentials' range or fixes them.", "At a charge of 0 the defect can capture a hole from the valence-band top, which frees 0.90 eV. The atoms then move, by 2.2 amu^½ Å in mass-weighted distance, and give 0.17 eV to phonons, so the emission peaks at 0.73 eV. Of that relaxation, 0.03 eV is the correction for the cell's size, mostly for the ions' polarisation beyond it. The motion and its forces are only those within the cell. By the forces that set off that motion, the phonons' mean energy is 30 meV, and so the Huang–Rhys factor is 5.6. That makes the band 0.17 eV wide at half its height in the cold, and 0.23 eV at 300 K. The two states' parabolas cross 0.80 eV up, which is the classical barrier to capture without light. Any error in HSE06's gap passes into these energies. Stiff modes rule the phonons' mean energy, so the Huang–Rhys factor is a lower bound. This isn't the light of a transition within Ru's own d or f shells, which wasn't calculated. In our tests of an earlier version of this method in GaN, emission peaks were 0.15 to 0.9 eV too low, or 4 to 26% of its gap.", "Where Ru has a partly filled d or f shell, its levels are less sure, since r²SCAN misplaces such a shell. The spin isn't settled, since in the first supercell, with no unpaired electrons the charge of −1 lies only about 0.01 eV higher than with two.", "With the Fermi level at the valence-band top, the formation energy is 9.23 eV at a charge of −3. By these runs that charge is never stable, and in a larger cell the defect may not keep it.", "At a charge of +2, where it isn't stable, the last carriers may be the band's own, which only so small a cell holds near the defect.", "The chemical potentials rest on energies at 0 K in r²SCAN, by our DFT code, of the elements, the host and any competing phases, each relaxed within its symmetry and searched for lower magnetic states in small cells. Those phases were picked from lists of known and predicted crystals by earlier calculations and learned potentials' estimates, so one may have been missed. Unmeasured cells that seem to be only the host with a little of the guest weren't counted."], "on HSE06": ["Our DFT code then relaxed the perfect cell and nine of the defect's structures in HSE06, on the same lattice. The perfect cell's atoms moved by up to 0.01 Å, which gained 0.00 eV, and the defect's structures were given the same moves beforehand. The valence-band top and the gap of 1.66 eV are HSE06's by our DFT code for the crystal's own cell, whose atoms were relaxed likewise, but on a k-mesh and with its symmetry kept. That widened the gap by 0.01 eV.", "At each structure's end our DFT code searched for a lower electronic state, with the net spin free. The atoms were held in that search, so it can miss a state that is lower only once they have moved. For the states that count it found none more than 0.03 eV lower.", "With r²SCAN, VASP also relaxed the states that are stable or nearly so in a larger supercell, of 128 atoms whose images lie 16.2 Å apart, and corrected them likewise. That changed their energies by +0.06 eV at +1, +0.17 eV at 0 and +0.10 eV at −1. In that cell they and the perfect crystal were last relaxed with four k-points in place of one, which by itself changed their energies by up to 0.05 eV. HSE06 wasn't run in that cell, and its energies at those charges are given the same changes. A still larger cell might move a level by up to as much again, either way. Any other charge takes the change of the nearest one that was repeated.", "As the Fermi level rises through the gap, the defect's charge goes from +1 to 0, then −1. (+1/0) lies 0.75 eV above the valence-band top and 0.92 eV below the conduction-band bottom. (0/−1) lies 1.28 eV above the valence-band top and 0.39 eV below the conduction-band bottom.", "Counting from the valence-band top, the study from r²SCAN's energies, in HSE06's gap of 1.65 eV on r²SCAN's structure, has (+1/0) at 0.90 eV; (0/−1) at 1.43 eV.", "At a charge of −1, with two unpaired electrons and 65% of the atoms' spin on one Ru, it has 3 As at 2.43 Å and 1 Sb at 2.53 Å, where Al had 3 As at 2.46 Å and 1 Sb at 2.58 Å. At a charge of 0, with one unpaired electron and 63% of the atoms' spin on one Ru, it has 3 As at 2.39 to 2.43 Å and 1 Sb at 2.53 Å, where Al had 3 As at 2.46 Å and 1 Sb at 2.58 Å. At a charge of +1, it has 3 As at 2.38 Å and 1 Sb at 2.52 Å, where Al had 3 As at 2.46 Å and 1 Sb at 2.58 Å.", "In HSE06 some of the charge is in a band at a charge of +2, so that state is left out.", "The defect's own relaxation in HSE06 gained 0.02 eV at +1, 0.02 eV at 0, 0.02 eV at −1, 0.02 eV at −2 and 0.03 eV at −3.", "At a charge of +1 the defect can capture an electron from the conduction-band bottom, which frees 0.92 eV. The atoms then move, by 2.5 amu^½ Å in mass-weighted distance, and give 0.20 eV to phonons, so the emission peaks at 0.72 eV. Of that relaxation, 0.03 eV is the correction for the cell's size, mostly for the ions' polarisation beyond it. The motion and its forces are only those within the cell. By the forces that set off that motion, the phonons' mean energy is 29 meV, and so the Huang–Rhys factor is 6.9. That makes the band 0.18 eV wide at half its height in the cold, and 0.25 eV at 300 K. The two states' parabolas cross 0.64 eV up, which is the classical barrier to capture without light. Any error in HSE06's gap passes into these energies. Stiff modes rule the phonons' mean energy, so the Huang–Rhys factor is a lower bound. This isn't the light of a transition within Ru's own d or f shells, which wasn't calculated. This hybrid's light, as it's calculated here, wasn't checked against measurement.", "Where Ru has a partly filled d or f shell, its levels are less sure, since its starting structures and spins come from semilocal functionals, and a hybrid too can misplace such a shell."], "on DD-RSH-CAM": ["Our DFT code then relaxed the perfect cell and nine of the defect's structures in DD-RSH-CAM, on the same lattice. The perfect cell's atoms moved by up to 0.01 Å, which gained 0.00 eV, and the defect's structures were given the same moves beforehand. The valence-band top and the gap of 1.78 eV are DD-RSH-CAM's by our DFT code for the crystal's own cell, whose atoms were relaxed likewise, but on a k-mesh and with its symmetry kept. That hardly changed the gap. DD-RSH-CAM's share of exact exchange falls from 100% at short range to 12% at long range, which is the inverse of the crystal's electronic permittivity, and is half way between at 0.4 Å.", "At each structure's end our DFT code searched for a lower electronic state, with the net spin free. The atoms were held in that search, so it can miss a state that is lower only once they have moved. At a charge of +2 the state that counts is that search's, with one unpaired electron, and lies 0.28 eV below the state with three unpaired electrons from which the search began, which is part of its gain on relaxing. At a charge of −3 the state that counts is that search's, with opposed moments and no net spin, and lies 0.06 eV below the state with no net spin from which the search began, which is part of its gain on relaxing.", "With r²SCAN, VASP also relaxed the states that are stable or nearly so in a larger supercell, of 128 atoms whose images lie 16.2 Å apart, and corrected them likewise. That changed their energies by +0.06 eV at +1, +0.17 eV at 0 and +0.10 eV at −1. In that cell they and the perfect crystal were last relaxed with four k-points in place of one, which by itself changed their energies by up to 0.05 eV. DD-RSH-CAM wasn't run in that cell, and its energies at those charges are given the same changes. A still larger cell might move a level by up to as much again, either way. Any other charge takes the change of the nearest one that was repeated.", "As the Fermi level rises through the gap, the defect's charge goes from +1 to 0, then −1. (+1/0) lies 0.74 eV above the valence-band top and 1.04 eV below the conduction-band bottom. (0/−1) lies 1.24 eV above the valence-band top and 0.54 eV below the conduction-band bottom.", "Counting from the valence-band top, the study from r²SCAN's energies, in HSE06's gap of 1.7 eV, has (+1/0) at 0.90 eV; (0/−1) at 1.43 eV. That puts (+1/0) 0.76 eV and (0/−1) 0.23 eV below HSE06's conduction-band bottom.", "At a charge of −1, with two unpaired electrons and 72% of the atoms' spin on one Ru, it has 3 As at 2.44 to 2.47 Å and 1 Sb at 2.53 Å, where Al had 3 As at 2.46 Å and 1 Sb at 2.58 Å. At a charge of 0, with one unpaired electron and 72% of the atoms' spin on one Ru, it has 3 As at 2.39 to 2.44 Å and 1 Sb at 2.52 Å, where Al had 3 As at 2.46 Å and 1 Sb at 2.58 Å. At a charge of +1, it has 3 As at 2.38 Å and 1 Sb at 2.51 Å, where Al had 3 As at 2.46 Å and 1 Sb at 2.58 Å.", "The defect's own relaxation in DD-RSH-CAM gained 0.31 eV at +2, 0.02 eV at +1, 0.02 eV at 0, 0.02 eV at −1, 0.03 eV at −2 and 0.09 eV at −3.", "At a charge of +1 the defect can capture an electron from the conduction-band bottom, which frees 1.04 eV. The atoms then move, by 2.6 amu^½ Å in mass-weighted distance, and give 0.22 eV to phonons, so the emission peaks at 0.82 eV. Of that relaxation, 0.03 eV is the correction for the cell's size, mostly for the ions' polarisation beyond it. The motion and its forces are only those within the cell. By the forces that set off that motion, the phonons' mean energy is 29 meV, and so the Huang–Rhys factor is 7.7. That makes the band 0.19 eV wide at half its height in the cold, and 0.26 eV at 300 K. The two states' parabolas cross 0.77 eV up, which is the classical barrier to capture without light. Any error in DD-RSH-CAM's gap passes into these energies. Stiff modes rule the phonons' mean energy, so the Huang–Rhys factor is a lower bound. This isn't the light of a transition within Ru's own d or f shells, which wasn't calculated. This hybrid's light, as it's calculated here, wasn't checked against measurement.", "Where Ru has a partly filled d or f shell, its levels are less sure, since its starting structures and spins come from semilocal functionals, and a hybrid too can misplace such a shell."]}, "run_times": ["HSE06 single point, with a search for lower states, in our DFT code, 2 runs (64 atoms): 387 to 724 s each on 8 vCPUs (Intel Xeon).", "HSE06 relaxation, with a search for lower states, in our DFT code, 11 runs (64 atoms): 137 to 3,309 s each on 8 vCPUs (AMD EPYC, Intel Xeon).", "HSE06 band edges of the host in our DFT code, 2 runs (16 atoms): 43 s each on 16 vCPUs (Intel Xeon).", "HSE06 relaxation of the host's own cell in our DFT code (16 atoms): 30 s on 8 vCPUs (AMD EPYC).", "DD-RSH-CAM single point, with a search for lower states, in our DFT code, 2 runs (64 atoms): 509 to 1,391 s each on 8 vCPUs (Intel Xeon).", "DD-RSH-CAM relaxation, with a search for lower states, in our DFT code, 11 runs (64 atoms): 352 to 3,713 s each on 8 vCPUs (AMD EPYC, Intel Xeon).", "DD-RSH-CAM band edges of the host in our DFT code (16 atoms): 89 s on 16 vCPUs (Intel Xeon).", "DD-RSH-CAM relaxation of the host's own cell in our DFT code (16 atoms): 45 s on 8 vCPUs (AMD EPYC).", "HSE06 single point of a reference in our DFT code, 2 runs (1 to 2 atoms): 7 to 35 s each on 8 vCPUs (AMD EPYC).", "r²SCAN single point, with a search for lower states, in our DFT code, 4 runs (64 atoms): 37 to 296 s each on 8 vCPUs (AMD EPYC, Intel Xeon).", "r²SCAN single point of a reference in our DFT code, 2 runs (1 to 2 atoms): 3 to 6 s each on 8 vCPUs (AMD EPYC).", "G₀W₀ of the host in our DFT code (16 atoms): 35 s on 16 vCPUs (AMD EPYC).", "G₀W₀ of a doped supercell in our DFT code (64 atoms): 270 s on 16 vCPUs (Intel Xeon)."]}